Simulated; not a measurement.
{"formula": "PbZnIn2Br6", "space_group": "R-3", "property": "relaxed structure and formation energy", "method": {"name": "r²SCAN+rVV10", "program": "dft"}, "notes": ["A learned potential took the relaxation's first steps, and DFT finished it. No distortion of lower symmetry was looked for, except any that an order of spins or orbitals brings, so the crystal may be unstable against one.", "The values with spin–orbit coupling rest on a further run, with no atom moved. All the others leave it out. In our tests on four compounds of Pb, formation energies lay 0.12 eV per atom below measured enthalpies on average without the coupling, and 0.03 below with it.", "The hull is built from a list of measured and predicted phases of these elements, in the same method. Most of those were relaxed by a learned potential and then loosely by DFT, which in a few left the potential's cell as it was.", "Without spin–orbit coupling, which lowers free atoms of Tl, Pb, Bi and Po, the cohesive energy is too high.", "Our list of phases has no other structure of this formula, so none was compared.", "Without spin–orbit coupling, the gap in r²SCAN+rVV10 of a halide of Tl or Pb is typically about 10% too narrow.", "With spin–orbit coupling a gap in r²SCAN+rVV10 is usually too narrow, so it needn't be nearer the real one than the gap without."], "caution": "Some of these results are doubtful; see the notes after them.", "structure": {"cell": {"a": 7.889, "c": 17.764}, "sites": [["Pb", "3a", 0, 0, 0], ["Zn", "3b", 0, 0, 0.5], ["In", "6c", 0, 0, 0.2719], ["Br", "18f", 0.0367, 0.4354, 0.2508]], "relaxed_in": "r²SCAN+rVV10", "before_relaxation": {"source": "a calculated one from the Alexandria database", "space_group": "R3", "cell": {"a": 7.786, "c": 23.61}, "sites": [["Pb", "3a", 0, 0, 0], ["Zn", "3a", 0, 0, 0.43], ["In", "3a", 0, 0, 0.2066], ["In", "3a", 0, 0, 0.6839], ["Br", "9b", 0.0287, 0.69, 0.6038], ["Br", "9b", 0.0563, 0.3437, 0.0984]]}}, "values": {"formation_energy_eV_per_atom": -0.842, "energy_above_hull_meV_per_atom": 78, "cohesive_energy_eV_per_atom": 2.74, "band_gap_eV": 2.23, "gap_is_direct": false, "least_direct_gap_eV": 2.46, "density_g_per_cm3": 5.11, "volume_Å3_per_atom": 31.92, "magnetic_order": "none", "formation_energy_with_spin_orbit_eV_per_atom": -0.809, "band_gap_with_spin_orbit_eV": 2.02, "least_direct_gap_with_spin_orbit_eV": 2.24, "dimensions_of_bonding": 3, "is_polar": false, "nearest_neighbours_Å": {"Zn–Br": 2.6, "Pb–Br": 2.99, "In–Br": 3.32}, "neighbours": {"Pb": "6 Br at 2.99 Å [PbBr₆ octahedron, angles 82 to 98°]", "Zn": "6 Br at 2.60 Å [ZnBr₆ octahedron]", "In": "6 Br (3 at 3.32 and 3 at 3.33 Å)", "Br": "1 Zn at 2.60 Å, 1 Pb at 2.99 Å and 2 In at 3.32 and 3.33 Å"}, "lowest_mixture_of_other_formulas": [{"formula": "Pb2InBr5", "space_group": "P2_1/c", "share_of_atoms": 0.4, "formation_energy_eV_per_atom": -0.985, "structure_is_by_analogy": true}, {"formula": "InBr", "space_group": "Cmcm", "share_of_atoms": 0.3, "formation_energy_eV_per_atom": -0.741, "structure_is_from": "the Materials Project"}, {"formula": "ZnBr2", "space_group": "I4_1/acd", "share_of_atoms": 0.3, "formation_energy_eV_per_atom": -1.011, "structure_is_from": "the Materials Project"}], "energy_above_that_mixture_meV_per_atom": 78}, "notes_on_the_results": {"notes": ["The crystal's relaxation moved far from the starting structure.", "The crystal's relaxation began in space group R3 with 10 atoms in the primitive cell, and ended within 0.03 Å of the higher symmetry of space group R-3.", "Through its 6 Br, Pb shares edges with 6 In, and corners with 6 Zn. Through its 6 Br, Zn shares faces with 2 In, and corners with 6 Pb and 6 In. Through its 6 Br, In shares a face with 1 Zn, edges with 3 Pb and 3 In, and corners with 3 Zn.", "The formation energy is relative to fcc Pb, hcp Zn, fcc In and solid Br₂.", "No moments survive from a start with parallel spins.", "The band gap is indirect, from the zone-boundary point k = (0, 0, 1.5) to the zone-boundary point k = (0.5, 0, 0.5). The least direct gap lies at the zone-boundary point k = (0.5, 0, 0.5). Here k is in the reciprocal axes of the conventional cell."], "on_the_method": {"known_error": "On compounds with a large volume per atom in our tests, it missed measured formation enthalpies by 0.06 eV per atom and volumes by 1.7% on average. Its competing phases and elements may have used any of our builds. Put on one zero, their energies agreed within 0.13 meV per atom in nine of ten, but about one magnetic run in fifty ended in another state."}}, "run_times": {"relaxation_and_ground_state": ["The learned potential PET-MAD, first guess at the structure, which DFT may not use (10 atoms): 14 s on 4 vCPUs (AMD EPYC).", "r²SCAN+rVV10 single point, 2 runs (10 atoms): 15 s (3×3×3 k-mesh) and 17 s (25 k-points, spin-polarised) on 4 vCPUs (Intel Xeon).", "r²SCAN+rVV10 relaxation, 2 runs (10 atoms): 11 s (3×3×3 k-mesh, 2 steps) and 50 s (25 k-points, 15 steps) on 4 vCPUs.", "r²SCAN+rVV10 relaxation (10 atoms, 5×5×5 k-mesh, 2 steps): 7 s on 16 vCPUs (Intel Xeon).", "r²SCAN+rVV10 single point with band energies (10 atoms, 3×3×3 k-mesh, bands at 48 k-points): 5 s on 16 vCPUs (AMD EPYC).", "r²SCAN+rVV10 single point with band energies (10 atoms, 3×3×3 k-mesh, bands at 26 k-points): 25 s on 4 vCPUs (Intel Xeon).", "r²SCAN+rVV10+SOC single point with band energies, 2 runs (10 atoms, 3×3×3 k-mesh): 5 s (bands at 9 k-points) and 5 s (with a search for the band edges over many further k-points) on 16 vCPUs.", "Together these used 15 vCPU-minutes."]}}